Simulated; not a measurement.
{"material": "amorphous SiO₂/largely crystalline HfO₂ with an oxide layer of Nd, at 3.6×10¹⁴ cations/cm²", "family": "thinner and thicker dipole layers between amorphous silica and largely crystalline hafnia", "design": {"dopant": "Nd", "codopant": null, "share": 50, "cations": 4}, "added_cations_1e14_per_cm2": {"Nd": 3.63}, "method": "Learned potentials made this structure. NEP89 quenched the two films, and PET-MAD relaxed them, and then, with every mass set to 25 u, melted the middle of the stack at 5000 K, held it at 3200 K for 4.5 ps, cooled it to 1400 K in 9 ps and then to 100 K, and relaxed it. r²SCAN in our DFT code at 500 eV (PAW, Γ point, dipole correction) then relaxed it for up to 12 steps, towards 0.12 eV/Å. Atoms tagged 0 stayed where the potentials put them, and those tagged 2 moved as one body. The undoped stacks' and crystalline oxides' values were calculated beforehand in our DFT code, with the same PAW files. A threshold shift is the vacuum step of a blank, which is the same stack with a layer of HfO₂, less this stack's. The learned potential is poor for open 4f shells, so it melted La in place of Nd, and only the DFT relaxation tells the two apart. There Nd is trivalent, with its 4f electrons held in the core, so their levels are left out of the gap. The blank's layer has as many cations as this one. What HSE06 adds to the blank is taken from a blank with eight. No cell was tested for whether bonds still join the silica to the hafnia.", "check_against_measurements": "At this dose the method failed its check. With La, Al and Y, mean shifts from the blank were 0.165 V off, where predicting no shift gives 0.166, though the three came out in the measured order. From the stack with no layer, which wasn't the check's zero, they were 0.05 V off. The measured values were interpolated or scaled from other doses, and the other elements and quantities are unchecked at this one. No measured shift was compared for Nd.", "limits": "There is no silicon channel, gate metal or fixed charge, and the layer was put at the interface by hand. The potentials have no explicit long-range electrostatics. PET-MAD's energies favour large dipoles more than r²SCAN's do, so it probably exaggerates differences between layers. The slab's free faces can set its gap. The melt's height is fixed by an assumed volume for each oxide, which the added thickness mostly repeats.", "note": "This is one small glass. Its step scatters from glass to glass by 0.6 to 1.2 V, depending on the layer, so only the mean of many is a prediction. A state's shares are as our DFT code divides it among the atoms, and another division would give other shares.", "caution": "Some of these results are doubtful; see the notes after them.", "zero_of_the_shifts": "The blank only adds HfO₂ to HfO₂, which should shift nothing, yet its vacuum step lies 0.21 ± 0.05 V from that of the stack with no layer, for an unknown cause. So the zero of these shifts is unsure by about that much, and those from the blank were mostly more negative than the measured ones.", "threshold_shift_of_all_cells_V": {"mean": -0.3, "standard_error": 0.073, "cells": 127, "mean_from_the_stack_with_no_layer": -0.086}, "r2SCAN": {"vacuum_step_hafnia_less_silica_eV": -2.619, "slab_gap_eV": 3.686, "highest_filled_state_shares": {"O": 0.95, "Si": 0.04, "Hf": 0.0, "Nd": 0.01}, "lowest_empty_state_shares": {"O": 0.39, "Si": 0.0, "Hf": 0.59, "Nd": 0.01}, "threshold_shift_V": 1.02, "largest_force_left_eV_per_angstrom": 0.118, "dopants": {"Nd": {"effective_coordination_number": 4.78, "oxygen_bond_angstrom": 2.34, "share_of_its_oxygens_on_Si": 0.39, "share_of_its_oxygens_on_Hf": 0.72}}, "Si_O_Si_bridges": 43, "oxygens_on_one_Si": 10, "O_O_bonds": 0}, "structure_from_the_learned_potentials": {"cell_angstrom": [10.5, 10.5, 28.0], "elements": "O O Si O O Si O Si Si O O O Si O O O O O O O O O O Si O O O O O Si Si O Si Si O O O O Si O O O O Si Si O Si Si Si O O Si Si O Si O O O Si O O O Si O Si O O Si O O O Si O O Hf O O O Hf O Hf O O O O O O Hf O O Hf O O O O O Hf O Hf O Hf O Hf O Hf Hf O Hf Hf Hf O Hf O O Hf O O Hf O Hf O Hf O O O O O O O O Hf Hf O Hf O O O O Hf O Hf O O O O O O O Nd Nd Nd Nd O O", "tags": "1011100100000111101111000110011001011110001000101000001011010010000110101212212112111221121111211222112222122221212121221122122111121112222112121111111111", "positions_angstrom": [[5.649, 5.012, 12.284], [4.267, 9.809, 8.776], [2.911, 1.51, 11.594], [1.392, 1.707, 12.207], [7.98, 9.466, 11.382], [1.011, 0.326, 6.728], [6.202, 9.382, 6.855], [7.903, 0.339, 12.3], [4.406, 6.244, 7.197], [1.91, 1.123, 5.627], [3.037, 5.492, 7.588], [6.726, 3.792, 5.168], [10.164, 8.204, 6.616], [1.165, 6.475, 9.915], [0.734, 0.543, 14.602], [3.412, 0.096, 12.278], [8.676, 3.757, 11.396], [7.624, 4.59, 7.586], [2.325, 9.144, 10.336], [9.432, 0.771, 12.776], [3.935, 2.76, 11.762], [2.816, 1.202, 10.004], [8.337, 10.475, 7.846], [10.288, 6.881, 9.157], [7.386, 8.302, 8.894], [1.86, 4.008, 9.33], [6.747, 7.19, 11.294], [5.408, 3.419, 7.449], [9.9, 5.67, 8.151], [2.496, 9.231, 11.947], [6.403, 6.413, 12.677], [10.489, 1.35, 7.434], [3.357, 1.663, 6.154], [1.804, 5.105, 10.541], [8.288, 2.269, 6.514], [1.012, 4.665, 11.841], [3.37, 5.28, 11.074], [7.127, 0.242, 13.752], [7.822, 8.101, 10.472], [9.252, 4.658, 5.664], [2.946, 2.609, 7.435], [0.332, 9.541, 6.002], [2.916, 6.822, 17.45], [2.288, 4.052, 7.763], [7.985, 3.82, 6.195], [8.599, 2.178, 9.15], [7.825, 2.802, 10.459], [4.647, 9.438, 7.234], [2.802, 10.255, 9.276], [0.233, 6.815, 5.981], [1.908, 10.267, 7.953], [6.268, 4.406, 8.439], [8.918, 1.454, 7.752], [4.84, 5.424, 5.831], [3.927, 3.11, 14.705], [10.433, 8.205, 8.23], [0.99, 9.582, 12.498], [6.537, 3.666, 9.843], [7.622, 9.087, 7.509], [9.207, 7.232, 10.347], [4.16, 0.255, 6.381], [5.475, 5.844, 8.406], [0.528, 0.551, 12.98], [4.175, 7.852, 6.987], [10.364, 5.351, 6.619], [8.543, 8.26, 6.456], [1.026, 4.237, 6.762], [4.176, 4.339, 12.103], [3.072, 7.932, 12.608], [4.233, 2.712, 5.237], [7.303, 1.509, 11.348], [5.255, 3.833, 5.853], [5.817, 6.747, 16.767], [6.729, 0.719, 22.772], [7.173, 2.321, 18.696], [6.732, 4.219, 22.782], [1.478, 0.717, 22.773], [5.726, 0.84, 19.14], [2.774, 9.46, 22.404], [3.377, 9.047, 15.627], [9.361, 4.358, 16.88], [9.5, 2.467, 21.013], [3.272, 9.572, 18.357], [0.742, 6.63, 14.432], [5.471, 3.634, 18.889], [9.171, 7.719, 22.825], [6.778, 5.966, 20.821], [0.984, 2.546, 18.766], [7.884, 4.326, 18.345], [6.774, 9.469, 20.815], [1.642, 5.794, 18.632], [0.397, 0.68, 19.283], [4.069, 3.881, 16.143], [5.509, 7.768, 19.11], [6.778, 2.476, 20.818], [2.254, 1.624, 17.555], [5.988, 0.843, 15.376], [1.526, 5.963, 20.821], [2.776, 2.463, 22.406], [6.73, 7.72, 22.774], [4.325, 8.257, 17.319], [9.916, 2.491, 17.521], [8.026, 9.466, 22.399], [4.246, 9.462, 21.013], [0.112, 0.717, 21.299], [8.027, 2.465, 22.403], [8.492, 8.772, 15.415], [8.026, 5.966, 22.406], [2.775, 5.961, 22.408], [0.111, 7.716, 21.3], [3.92, 7.713, 22.831], [1.391, 9.519, 18.734], [3.924, 4.212, 22.832], [5.308, 2.37, 14.312], [5.36, 7.714, 21.303], [0.781, 9.866, 16.84], [4.249, 5.964, 21.02], [7.132, 7.361, 15.278], [1.478, 7.713, 22.776], [0.115, 4.216, 21.303], [7.049, 1.928, 16.612], [6.965, 9.592, 18.675], [9.171, 0.714, 22.824], [9.498, 9.467, 21.007], [3.599, 4.387, 13.671], [3.919, 0.708, 22.826], [1.529, 2.473, 20.819], [2.624, 3.952, 18.621], [0.161, 4.346, 19.247], [0.636, 7.67, 19.025], [6.987, 6.288, 18.397], [5.365, 4.216, 21.307], [8.248, 0.547, 18.468], [2.473, 0.387, 15.889], [4.368, 1.091, 16.509], [4.251, 2.466, 21.019], [1.524, 9.464, 20.817], [9.174, 4.214, 22.826], [5.36, 0.714, 21.301], [0.491, 5.497, 17.015], [4.054, 2.796, 17.759], [1.482, 4.216, 22.781], [7.774, 6.231, 13.596], [9.499, 5.966, 21.017], [8.084, 7.868, 18.524], [9.322, 3.448, 15.149], [8.303, 6.126, 16.439], [6.086, 9.466, 16.778], [2.981, 6.734, 14.405], [9.733, 4.739, 13.116], [10.369, 7.678, 16.15], [9.315, 0.939, 15.92], [5.588, 7.244, 13.85], [2.74, 2.032, 14.712]]}, "structure_after_r2SCAN": {"cell_angstrom": [10.5, 10.5, 28.0], "elements": "O O Si O O Si O Si Si O O O Si O O O O O O O O O O Si O O O O O Si Si O Si Si O O O O Si O O O O Si Si O Si Si Si O O Si Si O Si O O O Si O O O Si O Si O O Si O O O Si O O Hf O O O Hf O Hf O O O O O O Hf O O Hf O O O O O Hf O Hf O Hf O Hf O Hf Hf O Hf Hf Hf O Hf O O Hf O O Hf O Hf O Hf O O O O O O O O Hf Hf O Hf O O O O Hf O Hf O O O O O O O Nd Nd Nd Nd O O", "tags": "1011100100000111101111000110011001011110001000101000001011010010000110101212212112111221121111211222112222122221212121221122122111121112222112121111111111", "positions_angstrom": [[5.637, 4.919, 12.244], [4.267, 9.809, 8.776], [2.846, 1.484, 11.543], [1.298, 1.706, 12.054], [7.965, 9.392, 11.3], [1.011, 0.326, 6.728], [6.202, 9.382, 6.855], [7.84, 0.278, 12.136], [4.406, 6.244, 7.197], [1.91, 1.123, 5.627], [3.037, 5.492, 7.588], [6.726, 3.792, 5.168], [10.164, 8.204, 6.616], [1.176, 6.494, 9.9], [0.581, 0.528, 14.421], [3.287, 0.051, 12.257], [8.624, 3.696, 11.357], [7.624, 4.59, 7.586], [2.267, 9.129, 10.246], [9.33, 0.768, 12.619], [3.878, 2.72, 11.719], [2.826, 1.193, 9.962], [8.337, 10.475, 7.846], [10.288, 6.881, 9.157], [7.386, 8.302, 8.894], [1.85, 4.018, 9.34], [6.67, 7.127, 11.192], [5.408, 3.419, 7.449], [9.9, 5.67, 8.151], [2.372, 9.198, 11.848], [6.315, 6.368, 12.578], [10.489, 1.35, 7.434], [3.357, 1.663, 6.154], [1.813, 5.131, 10.539], [8.288, 2.269, 6.514], [1.073, 4.791, 11.905], [3.393, 5.271, 11.049], [7.11, 0.07, 13.595], [7.794, 8.022, 10.432], [9.252, 4.658, 5.664], [2.946, 2.609, 7.435], [0.332, 9.541, 6.002], [2.697, 6.433, 17.008], [2.288, 4.052, 7.763], [7.985, 3.82, 6.195], [8.599, 2.178, 9.15], [7.766, 2.767, 10.421], [4.647, 9.438, 7.234], [2.805, 10.252, 9.247], [0.233, 6.815, 5.981], [1.908, 10.267, 7.953], [6.268, 4.406, 8.439], [8.918, 1.454, 7.752], [4.84, 5.424, 5.831], [3.84, 2.949, 14.583], [10.433, 8.205, 8.23], [0.854, 9.581, 12.334], [6.493, 3.648, 9.832], [7.622, 9.087, 7.509], [9.184, 7.159, 10.345], [4.16, 0.255, 6.381], [5.475, 5.844, 8.406], [0.418, 0.564, 12.8], [4.175, 7.852, 6.987], [10.364, 5.351, 6.619], [8.543, 8.26, 6.456], [1.026, 4.237, 6.762], [4.156, 4.282, 12.062], [2.908, 7.86, 12.445], [4.233, 2.712, 5.237], [7.186, 1.446, 11.237], [5.255, 3.833, 5.853], [5.592, 6.383, 16.498], [6.489, 0.394, 22.4], [7.03, 2.015, 18.366], [6.492, 3.893, 22.41], [1.238, 0.391, 22.401], [5.421, 0.609, 18.726], [2.533, 9.134, 22.032], [3.113, 8.738, 15.322], [9.142, 4.071, 16.527], [9.259, 2.141, 20.641], [3.099, 9.177, 18.062], [0.405, 6.567, 14.256], [5.266, 3.422, 18.677], [8.931, 7.393, 22.453], [6.537, 5.64, 20.448], [0.732, 2.205, 18.374], [7.661, 3.978, 18.013], [6.534, 9.143, 20.443], [1.48, 5.411, 18.259], [0.147, 0.357, 18.926], [4.049, 3.5, 16.093], [5.253, 7.46, 18.775], [6.538, 2.15, 20.446], [2.094, 1.188, 17.335], [5.801, 0.647, 15.045], [1.286, 5.637, 20.448], [2.536, 2.137, 22.034], [6.49, 7.394, 22.402], [4.078, 7.886, 16.944], [9.688, 2.162, 17.108], [7.785, 9.14, 22.027], [4.006, 9.136, 20.641], [-0.128, 0.391, 20.927], [7.786, 2.139, 22.031], [8.371, 8.678, 15.376], [7.786, 5.64, 22.033], [2.535, 5.635, 22.036], [-0.129, 7.39, 20.927], [3.679, 7.387, 22.458], [1.216, 9.233, 18.375], [3.684, 3.886, 22.46], [5.209, 2.226, 14.09], [5.12, 7.388, 20.93], [0.551, 9.545, 16.498], [4.008, 5.638, 20.648], [6.913, 7.296, 15.182], [1.238, 7.387, 22.403], [-0.125, 3.891, 20.931], [6.924, 1.591, 16.315], [6.7, 9.248, 18.321], [8.93, 0.388, 22.452], [9.257, 9.141, 20.635], [3.57, 4.311, 13.644], [3.678, 0.382, 22.454], [1.288, 2.147, 20.447], [2.405, 3.57, 18.303], [-0.062, 4.017, 18.885], [0.46, 7.361, 18.603], [6.748, 5.921, 18.1], [5.125, 3.89, 20.935], [7.997, 0.206, 18.244], [2.305, 0.138, 15.577], [4.209, 0.718, 16.214], [4.011, 2.14, 20.647], [1.284, 9.138, 20.444], [8.934, 3.888, 22.454], [5.12, 0.388, 20.928], [0.31, 5.15, 16.681], [3.917, 2.335, 17.642], [1.241, 3.89, 22.409], [7.682, 6.234, 13.49], [9.258, 5.64, 20.644], [7.814, 7.569, 18.272], [9.133, 3.435, 14.742], [8.105, 5.922, 16.267], [5.897, 9.024, 16.381], [2.592, 6.538, 14.084], [9.602, 4.834, 12.971], [10.096, 7.369, 16.12], [9.102, 0.441, 15.593], [5.459, 7.204, 13.708], [2.643, 1.887, 14.518]]}, "notes_on_the_results": {"known_limit": "Where our DFT code holds a lanthanide's 4f shell in the core, it uses pslibrary's PAW files with an added f projector. That projector was set by agreement with VASP, so a repeat in VASP isn't wholly independent. "}, "run_times": ["melt and quench of 2 cells with the learned potential PET-MAD, 64 runs (154 atoms): 2,499 to 5,071 s each on 4 vCPUs (AMD EPYC, Intel Xeon).", "r²SCAN relaxation in our DFT code, 127 runs (154 atoms): 107 to 627 s each on 16 vCPUs (AMD EPYC, Intel Xeon).", "HSE06 single point in our DFT code, 4 runs (154 atoms): 523 to 857 s each on 16 vCPUs (AMD EPYC, Intel Xeon)."]}